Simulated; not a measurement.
{"formula": "Mg4TiN4", "space_group": "P-1", "property": "phonon spectrum", "method": {"name": "harmonic phonons by finite displacements in r²SCAN", "program": "The DFT code for the forces and phonopy 4.13 for the interpolation, with our own scripts for the force constants and sums", "known_error": "In our tests of r²SCAN on insulators without moments, the highest optical frequency at Γ, without any longitudinal shift, was typically 1.3% from the measured one (91 crystals) and the entropy at 298 K 1.2% (62), with nine in ten within about 6 and 4%, but one soft polar mode was 30% too low."}, "notes": ["The force constants are from frozen waves at 8 distinct wavevectors, on a superlattice that is at least 10 Å across.", "The LO–TO splitting is from Born charges and ε∞ found by perturbation theory with r²SCAN.", "The optical frequencies at Γ are without the shift of the longitudinal modes.", "The sums over the modes are given whether or not the crystal survives to each temperature, and leave out anharmonicity and thermal expansion.", "An instability between the calculated wavevectors could be missed, as could a weak one to a uniform strain.", "The Debye temperature is that of a Debye spectrum with the same mean frequency, and can lie far from the usual one, which rests on the sound waves.", "The dispersion's lines are in the reciprocal axes of the conventional cell, and run from Γ up to the wave that doubles the primitive cell. A point with * is interpolated, which is least sure for the lowest branches, and can make a real mode imaginary. At ζ = 0 the longitudinal modes have their shift for that direction.", "Wavevectors q are in the reciprocal axes of the conventional cell.", "The remaining notes are on the crystal's structure and ground state.", "The gap in r²SCAN is typically 20 to 30% too narrow, by our tests."], "values": {"has_imaginary_modes": false, "highest_frequency_cm-1": 823, "optical_frequencies_at_gamma_cm-1": [167, 181, 210, 223, 224, 240, 241, 250, 260, 269, 270, 279, 285, 301, 305, 305, 318, 320, 326, 344, 349, 357, 362, 363, 373, 376, 395, 405, 408, 424, 429, 438, 444, 460, 462, 473, 491, 496, 503, 506, 545, 565, 581, 619, 633, 664, 689, 708, 753, 779, 788], "highest_longitudinal_frequency_at_gamma_cm-1": 823, "frequencies_at_zone_boundary_cm-1": {"q = (0, 0, 1/2)": [74, 94, 108, 133, 178, 190, 211, 227, 229, 232, 243, 268, 268, 275, 275, 283, 290, 299, 309, 312, 322, 328, 334, 344, 352, 355, 386, 389, 393, 403, 408, 417, 426, 435, 440, 442, 462, 467, 476, 482, 491, 509, 517, 546, 581, 604, 629, 631, 679, 698, 758, 776, 784, 809], "q = (1/2, 0, 0)": [118, 139, 164, 180, 198, 202, 215, 233, 242, 243, 249, 261, 265, 277, 279, 289, 301, 304, 307, 308, 320, 332, 334, 337, 349, 351, 376, 379, 381, 391, 394, 403, 406, 425, 427, 440, 456, 478, 485, 495, 505, 507, 525, 551, 556, 577, 649, 664, 686, 689, 752, 756, 782, 800], "q = (0, 1/2, 0)": [136, 143, 165, 175, 204, 204, 218, 230, 242, 249, 250, 258, 264, 266, 276, 286, 290, 302, 309, 318, 326, 326, 343, 348, 353, 355, 358, 362, 385, 397, 398, 408, 414, 427, 433, 436, 456, 461, 482, 499, 508, 514, 526, 541, 565, 583, 637, 648, 680, 716, 725, 773, 786, 794], "q = (0, 1/2, 1/2)": [148, 161, 164, 180, 194, 198, 216, 231, 234, 236, 241, 253, 269, 282, 286, 293, 302, 304, 306, 308, 329, 332, 335, 339, 341, 352, 360, 375, 383, 391, 403, 408, 416, 422, 425, 432, 456, 466, 480, 493, 520, 522, 534, 547, 555, 598, 632, 648, 680, 687, 745, 772, 789, 790], "q = (1/2, 1/2, 1/2)": [151, 164, 177, 180, 191, 191, 200, 225, 236, 243, 245, 250, 259, 260, 266, 274, 281, 285, 285, 302, 306, 311, 330, 339, 366, 369, 379, 380, 390, 393, 403, 412, 422, 430, 435, 443, 449, 455, 487, 500, 505, 517, 538, 540, 572, 584, 613, 632, 685, 721, 732, 758, 798, 798], "q = (1/2, 0, 1/2)": [153, 161, 184, 184, 192, 198, 214, 224, 235, 240, 246, 246, 259, 267, 279, 283, 292, 296, 315, 316, 319, 327, 337, 342, 343, 344, 360, 377, 386, 398, 405, 408, 415, 424, 438, 441, 442, 474, 480, 505, 512, 517, 537, 543, 557, 569, 651, 654, 690, 704, 709, 776, 787, 795], "q = (1/2, 1/2, 0)": [153, 169, 175, 184, 192, 194, 201, 206, 221, 238, 247, 259, 261, 264, 264, 278, 283, 285, 289, 291, 304, 310, 340, 341, 354, 369, 376, 379, 395, 399, 401, 407, 420, 429, 442, 447, 461, 470, 484, 490, 505, 507, 529, 539, 564, 587, 618, 634, 680, 723, 740, 752, 798, 799]}, "dispersion_cm-1": {"(ζ, 0, 0)": {"ζ = 0": [0, 0, 0, 168, 181, 210, 224, 226, 241, 241, 250, 260, 270, 270, 279, 285, 301, 305, 308, 319, 320, 326, 349, 349, 360, 362, 373, 376, 377, 395, 408, 418, 426, 429, 438, 444, 462, 473, 478, 493, 496, 503, 528, 545, 565, 581, 633, 661, 680, 689, 753, 778, 779, 797], "ζ = 1/4*": [69, 81, 147, 189, 201, 203, 214, 216, 223, 234, 245, 265, 270, 274, 285, 290, 296, 302, 310, 312, 316, 334, 335, 350, 355, 357, 374, 380, 384, 393, 405, 405, 414, 430, 435, 449, 454, 475, 486, 491, 499, 507, 525, 547, 559, 581, 635, 670, 675, 697, 749, 767, 783, 798], "ζ = 1/2": [118, 139, 164, 180, 198, 202, 215, 233, 242, 243, 249, 261, 265, 277, 279, 289, 301, 304, 307, 308, 320, 332, 334, 337, 349, 351, 376, 379, 381, 391, 394, 403, 406, 425, 427, 440, 456, 478, 485, 495, 505, 507, 525, 551, 556, 577, 649, 664, 686, 689, 752, 756, 782, 800]}, "(0, ζ, 0)": {"ζ = 0": [0, 0, 0, 171, 181, 210, 224, 224, 240, 241, 250, 260, 269, 270, 279, 285, 305, 305, 306, 320, 321, 326, 344, 349, 358, 362, 369, 376, 379, 395, 408, 417, 429, 437, 442, 444, 462, 473, 480, 492, 496, 503, 509, 545, 581, 592, 633, 645, 685, 689, 753, 775, 779, 799], "ζ = 1/4*": [75, 89, 150, 184, 190, 204, 218, 223, 233, 237, 251, 257, 260, 276, 284, 284, 291, 297, 306, 314, 322, 327, 349, 355, 357, 360, 375, 381, 385, 391, 398, 412, 412, 422, 441, 452, 458, 463, 479, 490, 505, 511, 518, 542, 570, 592, 635, 648, 675, 707, 740, 774, 781, 799], "ζ = 1/2": [136, 143, 165, 175, 204, 204, 218, 230, 242, 249, 250, 258, 264, 266, 276, 286, 290, 302, 309, 318, 326, 326, 343, 348, 353, 355, 358, 362, 385, 397, 398, 408, 414, 427, 433, 436, 456, 461, 482, 499, 508, 514, 526, 541, 565, 583, 637, 648, 680, 716, 725, 773, 786, 794]}, "(0, 0, ζ)": {"ζ = 0": [0, 0, 0, 167, 181, 210, 223, 224, 240, 241, 250, 260, 269, 270, 279, 285, 301, 305, 307, 320, 320, 326, 344, 349, 357, 362, 363, 376, 395, 395, 405, 409, 429, 430, 439, 444, 462, 470, 473, 495, 496, 503, 508, 545, 581, 604, 627, 633, 689, 696, 753, 779, 783, 809], "ζ = 1/4*": [43, 53, 96, 137, 175, 206, 211, 233, 238, 244, 253, 260, 265, 274, 276, 282, 298, 305, 308, 309, 316, 328, 339, 342, 355, 357, 381, 383, 393, 405, 410, 413, 417, 436, 439, 444, 464, 465, 477, 486, 494, 505, 515, 545, 581, 604, 628, 633, 684, 697, 756, 777, 784, 809], "ζ = 1/2": [74, 94, 108, 133, 178, 190, 211, 227, 229, 232, 243, 268, 268, 275, 275, 283, 290, 299, 309, 312, 322, 328, 334, 344, 352, 355, 386, 389, 393, 403, 408, 417, 426, 435, 440, 442, 462, 467, 476, 482, 491, 509, 517, 546, 581, 604, 629, 631, 679, 698, 758, 776, 784, 809]}}, "density_of_states": {"bin_width_cm-1": 50, "percent_of_modes": [0, 1, 2, 6, 10, 14, 11, 11, 11, 8, 7, 4, 3, 3, 3, 5, 1]}, "mean_frequency_cm-1": 401, "mean_frequency_by_element_cm-1": {"Mg": 314, "Ti": 365, "N": 499}, "debye_temperature_of_the_mean_frequency_K": 770, "widest_gap_cm-1": 0, "zero_point_energy_meV_per_atom": 74.7, "vibrational_free_energy_meV_per_atom": {"50 K": 75, "100 K": 74, "200 K": 69, "298 K": 57, "600 K": -14, "1000 K": -163}, "vibrational_entropy_J_per_K_mol_atoms": {"50 K": 0.3, "100 K": 2.1, "200 K": 8.5, "298 K": 14.9, "600 K": 29.5, "1000 K": 41.5}, "isochoric_heat_capacity_J_per_K_mol_atoms": {"50 K": 0.9, "100 K": 5.2, "200 K": 13.6, "298 K": 18.2, "600 K": 22.9, "1000 K": 24.1}, "isochoric_specific_heat_at_298_K_J_per_g_K": 0.815, "mean_on_site_force_constant_N_per_m": {"Mg": 156, "Ti": 475, "N": 231}, "rms_displacement_along_one_axis_at_298_K_Å": {"Mg": 0.073, "Ti": 0.056, "N": 0.072}, "rms_displacement_along_one_axis_at_0_K_Å": {"Mg": 0.05, "Ti": 0.036, "N": 0.054}, "rms_displacement_by_axis_at_298_K_Å": {"Mg": {"a": 0.073, "b": 0.074, "c": 0.072}, "Ti": {"a": 0.055, "b": 0.055, "c": 0.056}, "N": {"a": 0.073, "b": 0.073, "c": 0.07}}}, "structure": {"cell": {"a": 5.424, "b": 5.443, "c": 8.218, "alpha": 70.68, "beta": 83.59, "gamma": 68.87}, "sites": [["Mg", "2i", 0.2267, 0.3235, 0.2957], ["Mg", "2i", 0.2366, 0.5549, 0.9259], ["Mg", "2i", 0.242, 0.9793, 0.0867], ["Mg", "2i", 0.2548, 0.7401, 0.5028], ["Ti", "2i", 0.2222, 0.1072, 0.7301], ["N", "2i", 0.0063, 0.9148, 0.696], ["N", "2i", 0.01, 0.309, 0.8792], ["N", "2i", 0.3404, 0.3196, 0.5267], ["N", "2i", 0.4929, 0.8088, 0.8915]], "relaxed_in": "r²SCAN", "starting_structure": "a calculated one from the Materials Project"}, "ground_state": {"method": "r²SCAN", "program": "dft", "energy_above_hull_meV_per_atom": 34, "magnetic_order": "none"}, "notes_on_the_results": {"notes": ["The zone's boundary is listed only where a wave doubles the cell. The softest mode there has 56% of its kinetic energy on Mg, 22% on Ti and 22% on N.", "The spectrum has no gap wider than 6 cm⁻¹."]}, "run_times": {"this_property": ["r²SCAN single point, 244 runs: from 12 s (18 atoms, 144 k-points) to 49 s (36 atoms, 72 k-points) on 16 vCPUs, summing to 2.0 h.", "r²SCAN DFPT permittivity and Born charges with their ground state (18 atoms, 75 k-points, further k-points of its own for the field's response): 27 s on 16 vCPUs (AMD EPYC).", "phonopy, phonon spectrum and thermal properties from given force constants (18 atoms): 10 s on 4 vCPUs (AMD EPYC).", "phonopy, phonon density of states from given force constants (18 atoms): 5 s on 4 vCPUs (AMD EPYC).", "phonopy, phonon dispersion from given force constants (18 atoms): 2 s on 4 vCPUs (AMD EPYC).", "Together these used 33 vCPU-hours."]}}